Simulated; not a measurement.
{"formula": "VRhIr6", "space_group": "P4/mmm", "property": "optical response and colour of a metal", "method": {"name": "r²SCAN", "program": "dft", "known_error": "In our tests on 21 metals, its reflectance near 633 nm missed the measured one by 4 percentage points in the median, but by 19 to 28 in copper, TiN and AuAl₂, and in an earlier test by 38 in VN."}, "notes": ["The spectrum is that of independent particles, without local fields or spin–orbit coupling. The free electrons' damping isn't calculated, but taken as 0.1 eV. The transitions between bands are smeared by 0.1 eV, and their lifetimes, which would smooth peaks and dips, are left out.", "A reflectance is a flat surface's at normal incidence, and the colour is that of its mirror reflection in daylight. They and ε are means over polarisations. The film is free-standing and has that mean ε, and the sunlight is AM1.5G. The sphere is far smaller than the wavelength, and a value for a range is a mean over photon energy.", "The lowest plasmon is taken as the first energy at which ε₁ rises through zero with an ε₂ under 2, or under 5 if that zero is sharp."], "structure": {"cell": {"a": 3.821, "c": 7.643}, "sites": [["V", "1a", 0, 0, 0], ["Rh", "1b", 0, 0, 0.5], ["Ir", "1c", 0.5, 0.5, 0], ["Ir", "1d", 0.5, 0.5, 0.5], ["Ir", "4i", 0, 0.5, 0.2454]], "relaxed_in": "r²SCAN", "starting_structure": "a calculated one from the Alexandria database"}, "values": {"unscreened_plasma_energy_of_free_electrons_eV": 6.66, "least_unscreened_plasma_energy_over_polarisations_eV": 6.26, "polarisation_of_plasmon_and_onset": "none, as they are those of the mean ε", "lowest_plasmon_eV": null, "interband_onset_eV": null, "reflectance_percent": {"450 nm": 73, "550 nm": 72, "633 nm": 71, "650 nm": 72}, "permittivity_at_633_nm": {"ε1": -16, "ε2": 43}, "interband_ε2": {"0.5 eV": 173, "0.75 eV": 88, "1 eV": 67, "1.25 eV": 50, "1.5 eV": 50, "2 eV": 42, "3 eV": 23, "5 eV": 7.5}, "plasmonic_quality_−ε1/ε2_at_633_nm": 0.36, "colour_CIELAB": {"L*": 88, "a*": 0, "b*": -1, "C*": 1}, "sunlight_absorbed_by_an_opaque_piece_percent": 25, "daylight_through_a_10_nm_film_percent": 8, "width_of_hyperbolic_range_eV": 0.0, "absorption_of_a_small_sphere_in_water_um2_per_um3": {"400 to 700 nm": 6.8, "700 to 1350 nm": 2.3}, "mean_interband_ε2_from_800_to_2500_nm": 76}, "ground_state": {"method": "r²SCAN", "program": "dft", "energy_above_hull_meV_per_atom": 25, "magnetic_order": "none"}, "notes_on_the_results": {"notes": ["The free electrons' plasma energy is 6.66 eV (6.9 across c and 6.3 along c). The mean ε₁ first rises through zero at 8.71 eV, but with an ε₂ of 3.0 that is too damped to count as a plasmon. With such a loss a zero counts only if its width is under a fifth of its energy, and this one's width is 2.02 eV. The mean ε has no plasmon up to 24 eV.", "The mean ε₂ of the transitions between bands is already over 1 at 0.3 eV, the lowest energy that is looked at, so no onset is given.", "The absorption of a small sphere of it in water has no strong, clear peak between 0.5 and 5 eV, but rises to 44 μm² per μm³ by 5 eV. The sphere's plasmon needs ε₁ near −3.5 and a small ε₂."]}, "run_times": {"this_property": ["r²SCAN single point with independent-particle optics (8 atoms, 512 k-points, 145 bands, k·p interpolation between the k-points): 2.1 min on 4 vCPUs (AMD EPYC)."]}}